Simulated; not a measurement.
{"formula": "Rb3MnF7", "space_group": "P4/mbm", "property": "lattice thermal conductivity", "of": {"temperature_K": 300}, "method": {"name": "harmonic phonons by finite displacements in r²SCAN+U", "program": "Our DFT code for the forces and phonopy 4.13 for the interpolation, with our own scripts for the force constants and sums", "known_error": "In our tests of r²SCAN, 11 of 136 crystals with a measured structure had an imaginary mode, and in 7 crystals whose lowest mode was at 20i to 73i cm⁻¹, VASP's lay within 9 cm⁻¹ of it."}, "notes": ["The remaining notes are on the crystal's structure and ground state.", "In our tests on five chlorides and bromides, the gap in r²SCAN with a U was up to 1.5 eV too narrow. We have tested no fluoride, whose gap may be several eV too narrow.", "r²SCAN+U can choose the wrong magnetic order, or give one to a crystal that really has none."], "caution": "Some of these results are doubtful; see the notes after them.", "values": {"conductivity_W_per_m_K": null}, "structure": {"cell": {"a": 7.989, "c": 5.881}, "sites": [["Rb", "2a", 0, 0, 0], ["Rb", "4h", 0.1897, 0.6897, 0.5], ["Mn", "2d", 0, 0.5, 0], ["F", "2b", 0, 0, 0.5], ["F", "4g", 0.1601, 0.6601, 0], ["F", "8k", 0.3881, 0.8881, 0.2207]], "relaxed_in": "r²SCAN+U (U = 1.7 eV on Mn)", "starting_structure": "a measured one from the Crystallography Open Database"}, "ground_state": {"method": "r²SCAN+U", "program": "our DFT code", "energy_above_hull_meV_per_atom": 0, "magnetic_order": "ferromagnetic", "kind_of_order_is_decided_in_this_method": false}, "notes_on_the_results": {"notes": ["No conductivity was calculated, since the Boltzmann equation needs every phonon to be real.", "There are imaginary modes at 1 of the 6 wavevectors that were calculated. The lowest calculated mode is 24i cm⁻¹ at M. It has 58% of its kinetic energy on Rb and 42% on F, and moves the atoms mostly perpendicular to c. So the crystal would probably distort at 0 K, unless zero-point motion prevents it. Heat can make such a structure stable, which harmonic phonons can't show.", "The remaining notes are on the crystal's structure and ground state.", "The magnetic order is undecided, since the lowest states are too close to rank with confidence."]}, "run_times": {"this_property": ["Our DFT code, r²SCAN+U single point (22 atoms, 64 k-points, spin-polarised): 43 s on 4 vCPUs (AMD EPYC).", "Our DFT code, r²SCAN+U single point, 52 runs (spin-polarised): from 21 s (22 atoms, 64 k-points) to 1.9 min (44 atoms, 32 k-points) on 16 vCPUs (AMD EPYC), summing to 44 min.", "Our DFT code, PBEsol+U single point (22 atoms, 24 k-points, spin-polarised): 14 s on 4 vCPUs (AMD EPYC).", "Our DFT code, PBEsol+U single point (22 atoms, 175 k-points, spin-polarised): 17 s on 16 vCPUs (AMD EPYC).", "Our DFT code, PBEsol+U relaxation (22 atoms, 24 k-points, spin-polarised, 4 steps): 25 s on 4 vCPUs (AMD EPYC).", "Our DFT code, PBEsol+U single point with band energies, 2 runs (22 atoms, 175 k-points, spin-polarised): 21 s (bands at 46 k-points) and 22 s (bands at 59 k-points) on 16 vCPUs (AMD EPYC).", "Our DFT code, PBEsol+U DFPT permittivity and Born charges with their ground state (22 atoms, 48 k-points, further k-points of its own for the field's response, spin-polarised): 34 s on 16 vCPUs (AMD EPYC).", "phonopy, phonon spectrum and thermal properties from given force constants (22 atoms): 3 s on 4 vCPUs (AMD EPYC).", "phonopy, phonon density of states from given force constants (22 atoms): 2 s on 4 vCPUs (AMD EPYC).", "Together these used 12 vCPU-hours."]}}